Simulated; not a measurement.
{"formula": "La3ScNi8", "space_group": "R3m", "property": "relaxed structure and formation energy", "method": {"name": "r²SCAN", "program": "dft", "known_error": "On alloys and other crystals with few anions or none in our tests, it missed measured formation enthalpies by 0.05 eV per atom and volumes by 1.5% on average. Its competing phases and elements may have used any of our builds. Put on one zero, their energies agreed within 0.13 meV per atom in nine of ten, but about one magnetic run in fifty ended in another state."}, "notes": ["A learned potential took the relaxation's first steps, and DFT finished it. No distortion of lower symmetry was looked for, except any that an order of spins or orbitals brings, so the crystal may be unstable against one.", "The hull is built from a list of measured and predicted phases of these elements, in the same method. Most of those were relaxed by a learned potential and then loosely by DFT, which in a few left the potential's cell as it was.", "In our tests the cohesive energies of 22 transition metals missed by 0.4 eV per atom on average, and a compound carries its elements' errors in proportion.", "The states at the Fermi level are averaged over about 0.1 eV.", "A label such as La1 counts that element's sites, in the structure's order.", "The formation energy is relative to double hcp La, hcp Sc (ferromagnetic in r²SCAN, unlike the real metal; the moments lower that metal by about 40 meV per Sc atom) and ferromagnetic fcc Ni.", "Our list of phases has no other structure of this formula, so none was compared."], "values": {"formation_energy_eV_per_atom": -0.288, "energy_above_hull_meV_per_atom": 41, "cohesive_energy_eV_per_atom": 4.71, "band_gap_eV": 0.0, "states_at_fermi_level_per_eV_per_atom": 0.51, "unenhanced_sommerfeld_coefficient_mJ_per_K2_per_mol_of_atoms": 1.19, "density_g_per_cm3": 8.28, "volume_Å3_per_atom": 15.56, "magnetic_order": "none", "dimensions_of_bonding": 3, "is_polar": true, "nearest_neighbours_Å": {"Ni–Ni": 2.47, "La–Ni": 2.88, "Sc–Ni": 2.89}, "neighbours": {"La1": "12 Ni (3 at 2.88 and 9 at 2.97 Å), 3 Sc at 3.09 Å and 1 La at 3.16 Å", "La2": "12 Ni (3 at 2.99, 6 at 3.01 and 3 at 3.09 Å) and 4 La (3 at 3.15 and 1 at 3.16 Å)", "La3": "12 Ni (6 at 2.98, 3 at 3.00 and 3 at 3.14 Å), 1 Sc at 3.08 Å and 3 La at 3.15 Å", "Sc": "12 Ni (3 at 2.89, 6 at 2.96 and 3 at 2.97 Å) and 4 La (1 at 3.08 and 3 at 3.09 Å)", "Ni1": "6 Ni (3 at 2.47 and 3 at 2.52 Å), 3 Sc at 2.97 Å and 3 La at 2.97 Å [icosahedron]", "Ni2": "6 Ni (3 at 2.60 and 3 at 2.61 Å) and 6 La (3 at 2.99 and 3 at 3.00 Å) [icosahedron]", "Ni3": "6 Ni (1 at 2.47, 4 at 2.54 and 1 at 2.61 Å), 4 La (1 at 2.88, 2 at 2.98 and 1 at 3.09 Å) and 2 Sc at 2.96 Å [icosahedron]", "Ni4": "6 Ni at 2.51 to 2.60 Å, 1 Sc at 2.89 Å and 5 La (2 at 2.97, 2 at 3.01 and 1 at 3.14 Å) [icosahedron]"}, "lowest_mixture_of_other_formulas": [{"formula": "La7Ni16", "space_group": "I-42m", "share_of_atoms": 0.639, "formation_energy_eV_per_atom": -0.278, "structure_is_from": "the Materials Project"}, {"formula": "ScNi2", "space_group": "Fd-3m", "share_of_atoms": 0.25, "formation_energy_eV_per_atom": -0.488, "structure_is_from": "the Materials Project"}, {"formula": "LaNi", "space_group": "Cmcm", "share_of_atoms": 0.111, "formation_energy_eV_per_atom": -0.264, "structure_is_from": "the Materials Project"}], "energy_above_that_mixture_meV_per_atom": 41}, "structure": {"cell": {"a": 5.082, "c": 25.049}, "sites": [["La", "3a", 0, 0, 0], ["La", "3a", 0, 0, 0.126], ["La", "3a", 0, 0, 0.5055], ["Sc", "3a", 0, 0, 0.6285], ["Ni", "3a", 0, 0, 0.3139], ["Ni", "3a", 0, 0, 0.8148], ["Ni", "9b", 0.1665, 0.8335, 0.9012], ["Ni", "9b", 0.1689, 0.8311, 0.395]], "relaxed_in": "r²SCAN", "before_relaxation": {"source": "a calculated one from the Alexandria database", "space_group": "R3m", "cell": {"a": 5.125, "c": 25.262}, "sites": [["La", "3a", 0, 0, 0], ["La", "3a", 0, 0, 0.126], ["La", "3a", 0, 0, 0.5052], ["Sc", "3a", 0, 0, 0.6286], ["Ni", "3a", 0, 0, 0.3139], ["Ni", "3a", 0, 0, 0.8147], ["Ni", "9b", 0.1664, 0.8336, 0.9009], ["Ni", "9b", 0.1688, 0.8312, 0.3951]]}}, "notes_on_the_results": {"notes": ["The relaxed crystal is itself among the listed phases, one from Alexandria.", "No lower state came from starting with parallel spins."]}, "run_times": {"relaxation_and_ground_state": ["The learned potential PET-OMat, first guess at the structure, which DFT may not use (12 atoms): 10 s on 4 vCPUs (AMD EPYC).", "r²SCAN single point, 5 runs (12 atoms): from 16 s (49 k-points, spin-polarised) to 79 s (196 k-points, spin-polarised, light settings) on 4 vCPUs, summing to 3.4 min.", "r²SCAN relaxation (12 atoms, 242 k-points, 5 steps): 18 s on 16 vCPUs (Intel Xeon).", "r²SCAN single point with band energies (12 atoms, 256 k-points, bands at 150 k-points): 13 s on 16 vCPUs (AMD EPYC).", "Together these used 23 vCPU-minutes."]}}